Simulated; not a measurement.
{"material": "amorphous Si₇₈B₂₂ oxynitride with 58% N", "family": "silicate glasses and oxynitrides", "design": {"base": "Si", "second": "B", "second_percent": 22, "third": null, "third_percent": 0, "fourth": null, "fourth_percent": 0, "nitrogen": 58}, "nominal_atomic_percent": {"B": 8.92, "N": 34.47, "O": 24.96, "Si": 31.64}, "method": "One cell of this glass, which learned potentials quenched from the melt and DFT then relaxed. One cell's values scatter about the glass's. Springs kept the hot anions from pairing. So fast a quench leaves more disorder than a real glass has, and the composition may really crystallise or unmix. VASP then calculated the cells in r²SCAN+rVV10 at one k-point, without spin. A cell counts as relaxed if no force is over 0.15 eV/Å. A learned potential proposes how the ions follow a strain or a field, and directions in which it slides are pinned. That can leave one cell's modulus a fifth too high. The moduli are Voigt's averages, an upper bound. Neighbours are counted within 1.32 times the cation's usual distance to its three nearest anions, and their means are over the cations. The mean bond length averages each kind of bond's median. The formation energy is from the elements' crystals and molecules, whose runs had their own cutoff and k-meshes, with no correction. The electrons' responses are plain r²SCAN's. The spectrum is of independent electrons on a finer mesh, with the empty bands raised by HSE06's shift. Tauc's line is fitted where α is 30,000 to 200,000 per cm, and no gap is given where it ends well below the cells' lowest transitions. The index is at 633 nm, from ε∞ in a finite field, with that spectrum's dispersion.", "check_against_measurements": {"summary": "Against measurements on dense films and bulk glasses of oxides and oxynitrides, this method's mean error, and its root-mean-square error in a change, were: density 1% low and 5% (45 cases); Young's modulus 18% low and 21% (29 cases); index 1% high and 3% (34 cases); dielectric constant κ 3% low and 37% (76 cases); Tauc gap 13% low and 23% (31 cases, and 1 with no value). Over amorphous materials of all sorts, they were 1% high and 2% for 50 bond lengths, and 1% high and 13% for 53 coordination numbers. No formation energy or thermal conductivity was compared.", "properties": {"density": {"bar": "met", "least_change_taken_as_resolved": "12%"}, "Young's modulus": {"bar": "missed, with an error in a change of 21% (23% among films), against a bar of 11% and 64% for predicting no change", "least_change_taken_as_resolved": "26%"}, "refractive index": {"bar": "missed, with an error in a change of 4.1% among films, against a bar of 3.5% and 19% for predicting no change", "least_change_taken_as_resolved": "7%"}, "dielectric constant κ": {"bar": "missed, with an error in a change of 37% (45% among films), against a bar of 15% and 90% for predicting no change", "least_change_taken_as_resolved": "57%"}, "Tauc gap": {"bar": "missed, with an error in a change of 23%, against a bar of 9% and 39% for predicting no change", "least_change_taken_as_resolved": "26%"}, "mean bond length": {"bar": "missed, with an error in a change of 2.7% among films, against a bar of 2% and 22% for predicting no change", "least_change_taken_as_resolved": "4%"}, "mean coordination number": {"bar": "missed, with an error in a change of 13% (15% among films), against a bar of 10% and 69% for predicting no change", "least_change_taken_as_resolved": "17%"}}}, "caution": "Some of these results are doubtful; see the notes after them.", "atoms_in_the_cell": {"B": 9, "N": 35, "O": 25, "Si": 32}, "density_g_per_cm3": 2.598, "youngs_modulus_gpa": 145.403, "mean_coordination": 3.732, "mean_bond_length_angstrom": 1.656, "formation_energy_ev_per_atom": -1.675, "static_dielectric_constant": 6.031, "refractive_index": 1.781, "tauc_gap_ev": 4.699, "bulk_modulus_gpa": 104.901, "shear_modulus_gpa": 57.291, "electronic_dielectric_constant": 3.099, "hse06_gap_between_levels_at_gamma_ev": 4.476, "failures": [], "structure_from_the_learned_potential": {"cubic_cell_side_angstrom": 10.666, "positions_angstrom": {"B": [[5.746, 5.659, 6.012], [9.629, 4.08, 1.033], [5.253, 2.47, 3.921], [9.953, 0.82, 6.48], [4.192, 1.928, 8.96], [1.211, 2.492, 0.864], [5.582, 9.734, 4.772], [8.606, 3.127, 9.223], [10.443, 5.867, 2.734]], "N": [[9.884, 5.631, 1.428], [3.843, 9.727, 10.381], [8.93, 3.491, 5.234], [6.735, 2.576, 3.841], [0.258, 0.854, 7.328], [7.983, 7.984, 1.436], [6.213, 10.615, 8.649], [8.839, 3.603, 2.323], [4.32, 4.288, 0.438], [6.614, 5.367, 1.987], [10.506, 8.307, 0.209], [10.502, 7.328, 2.942], [9.474, 9.874, 3.451], [5.263, 2.525, 8.229], [2.867, 1.389, 8.714], [8.558, 4.122, 8.112], [6.896, 1.981, 6.562], [8.898, 0.721, 5.603], [8.843, 3.917, 10.409], [2.36, 1.657, 0.996], [8.356, 9.184, 9.594], [6.528, 4.61, 6.367], [0.215, 4.786, 3.622], [4.591, 1.458, 10.373], [6.648, 5.5, 9.834], [9.266, 0.065, 0.946], [4.252, 9.397, 4.635], [4.88, 6.56, 5.722], [0.235, 3.277, 0.905], [6.845, 9.9, 4.743], [9.468, 8.511, 5.354], [4.601, 2.753, 5.231], [2.747, 4.797, 4.754], [4.474, 2.185, 2.665], [6.439, 3.041, 0.998]], "O": [[0.78, 10.444, 1.968], [4.318, 6.224, 8.771], [1.362, 9.125, 4.586], [6.463, 10.149, 0.656], [9.048, 6.581, 9.526], [2.919, 6.95, 0.239], [5.963, 8.091, 8.778], [2.591, 0.516, 3.715], [10.21, 8.011, 7.894], [2.66, 10.65, 6.384], [2.987, 7.174, 4.102], [2.282, 5.117, 1.864], [7.738, 8.522, 7.126], [1.228, 10.467, 10.082], [10.222, 1.811, 3.429], [8.046, 1.874, 9.098], [1.997, 2.484, 6.263], [3.622, 4.215, 7.172], [1.986, 2.889, 3.341], [5.342, 7.411, 0.474], [8.808, 6.117, 6.416], [3.538, 8.673, 2.121], [2.246, 4.992, 9.474], [2.441, 6.412, 6.917], [5.661, 7.633, 3.082]], "Si": [[5.614, 3.1, 6.617], [6.733, 1.524, 8.192], [1.855, 4.496, 3.319], [8.506, 9.867, 4.847], [7.117, 9.169, 8.454], [2.89, 5.29, 0.349], [7.862, 2.114, 5.21], [4.79, 2.638, 1.002], [7.215, 3.564, 2.432], [10.547, 8.63, 4.034], [8.316, 5.186, 9.457], [9.654, 7.317, 1.41], [9.102, 7.687, 6.719], [9.645, 8.071, 9.412], [9.802, 3.433, 3.686], [5.604, 6.759, 9.519], [3.058, 5.462, 8.115], [2.834, 1.698, 2.692], [10.022, 0.462, 2.517], [2.639, 10.089, 4.881], [6.027, 4.644, 0.535], [8.323, 4.558, 6.491], [4.164, 8.107, 3.503], [0.155, 9.984, 0.522], [1.895, 1.163, 7.238], [5.36, 10.577, 10.193], [3.787, 8.256, 0.6], [3.244, 6.274, 5.443], [8.014, 9.595, 0.586], [3.124, 3.482, 5.735], [6.586, 7.059, 1.88], [2.718, 0.526, 10.266]]}}, "structure_relaxed_by_dft": {"cubic_cell_side_angstrom": 10.644, "positions_angstrom": {"B": [[5.755, 5.685, 6.009], [9.618, 4.075, 1.034], [5.242, 2.45, 3.919], [9.93, 0.839, 6.496], [4.173, 1.947, 8.94], [1.218, 2.481, 0.85], [5.554, 9.748, 4.78], [8.593, 3.091, 9.204], [10.429, 5.858, 2.726]], "N": [[9.867, 5.62, 1.415], [3.84, 9.691, 10.338], [8.921, 3.472, 5.22], [6.721, 2.578, 3.836], [0.226, 0.878, 7.382], [7.972, 7.973, 1.422], [6.184, 10.585, 8.607], [8.829, 3.592, 2.321], [4.298, 4.266, 0.436], [6.611, 5.348, 1.976], [10.492, 8.284, 0.189], [10.505, 7.326, 2.914], [9.456, 9.872, 3.45], [5.254, 2.53, 8.222], [2.846, 1.421, 8.698], [8.546, 4.089, 8.086], [6.877, 1.993, 6.547], [8.876, 0.708, 5.619], [8.846, 3.894, 10.383], [2.371, 1.661, 1.005], [8.336, 9.159, 9.563], [6.515, 4.608, 6.342], [0.22, 4.786, 3.618], [4.563, 1.438, 10.348], [6.641, 5.472, 9.808], [9.268, 0.072, 0.929], [4.231, 9.384, 4.635], [4.872, 6.581, 5.76], [0.258, 3.287, 0.906], [6.819, 9.927, 4.708], [9.43, 8.471, 5.315], [4.583, 2.729, 5.223], [2.765, 4.804, 4.749], [4.466, 2.151, 2.669], [6.421, 3.023, 1.0]], "O": [[0.798, 10.394, 1.964], [4.309, 6.18, 8.756], [1.348, 9.105, 4.605], [6.45, 10.133, 0.65], [9.032, 6.556, 9.483], [2.906, 6.928, 0.231], [5.941, 8.068, 8.761], [2.565, 0.528, 3.743], [10.196, 8.005, 7.858], [2.632, 10.633, 6.402], [2.982, 7.171, 4.097], [2.284, 5.123, 1.873], [7.714, 8.492, 7.095], [1.249, 10.448, 10.059], [10.227, 1.808, 3.411], [8.029, 1.839, 9.083], [1.955, 2.487, 6.241], [3.617, 4.192, 7.153], [2.003, 2.899, 3.364], [5.333, 7.38, 0.476], [8.794, 6.092, 6.403], [3.532, 8.666, 2.103], [2.216, 4.975, 9.448], [2.424, 6.398, 6.908], [5.645, 7.619, 3.071]], "Si": [[5.588, 3.111, 6.611], [6.711, 1.521, 8.169], [1.864, 4.508, 3.328], [8.483, 9.847, 4.839], [7.094, 9.145, 8.424], [2.866, 5.266, 0.345], [7.838, 2.097, 5.191], [4.768, 2.617, 1.009], [7.201, 3.57, 2.428], [10.526, 8.621, 4.013], [8.308, 5.154, 9.427], [9.64, 7.3, 1.394], [9.084, 7.664, 6.691], [9.627, 8.047, 9.375], [9.795, 3.423, 3.681], [5.596, 6.728, 9.493], [3.041, 5.436, 8.097], [2.821, 1.695, 2.703], [10.018, 0.461, 2.499], [2.623, 10.07, 4.898], [6.008, 4.619, 0.527], [8.304, 4.531, 6.472], [4.152, 8.106, 3.49], [0.172, 9.953, 0.508], [1.862, 1.182, 7.242], [5.35, 10.542, 10.154], [3.776, 8.233, 0.583], [3.253, 6.28, 5.445], [8.006, 9.585, 0.575], [3.101, 3.462, 5.709], [6.581, 7.045, 1.877], [2.735, 0.536, 10.241]]}}, "notes_on_the_results": {"known_limit": "Over the 5 cells of amorphous Si₇₈B₂₂ oxynitride with 58% N, 10 of the 45 B atoms have only two neighbours. The learned potential's fast quench often leaves such atoms, so boron's coordination here, and the properties that depend on it, needn't be a real glass's."}, "run_times": ["melt and quench on the learned potential PET-MAD-S 1.6 (with VASP's single points, to correct its pressure), 6 runs (101 to 104 atoms): 7,670 to 7,921 s each on 4 vCPUs (AMD EPYC).", "r²SCAN+rVV10 relaxation in VASP, 6 runs (101 to 104 atoms): 178 to 5,125 s each on 16 vCPUs (AMD EPYC, Intel Xeon).", "r²SCAN response to a field in VASP, 3 runs (101 atoms): 1,124 to 1,240 s each on 16 vCPUs (AMD EPYC).", "r²SCAN+rVV10 force constants in VASP, 3 runs (101 atoms): 492 to 646 s each on 16 vCPUs (AMD EPYC).", "r²SCAN+rVV10 elastic constants in VASP, 5 runs (101 to 104 atoms): 832 to 1,029 s each on 16 vCPUs (AMD EPYC).", "HSE06 levels in VASP, 3 runs (101 atoms): 112 to 142 s each on 16 vCPUs (AMD EPYC, Intel Xeon).", "r²SCAN optical spectrum in VASP, 3 runs (101 atoms): 371 to 640 s each on 16 vCPUs (AMD EPYC, Intel Xeon)."]}